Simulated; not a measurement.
{"formula": "In0.625Ga0.375Se", "space_group": "P-6m2", "property": "random alloy", "of": {"alloy": "In1-xGaxSe", "x": 0.375}, "method": {"name": "r²SCAN+rVV10 on a special quasirandom cell of 96 atoms, at 0 K and without the entropy of mixing; the gap is HSE06's without spin–orbit coupling, self-consistent on one k-point, plus what a dense mesh adds in the end members, and with degenerate band edges averaged", "program": "The DFT code, and icet 4.0 for the arrangement", "known_error": "In our tests on 150 semiconductors to which it gave 1 to 4 eV, HSE06 missed the measured gap by 0.3 eV on average, and was up to about 1 eV too narrow in ionic ones; in 15 alloys, mostly of tetrahedral semiconductors, its bowing was 0.2 eV off on average."}, "notes": ["The gap with spin–orbit coupling is HSE06's, less the 0.02 eV that the coupling takes from the end members' gaps in r²SCAN+rVV10, in proportion.", "The distances are means over each shared site's 4 nearest atoms.", "Ga is spread evenly over 2 kinds of site, though real atoms may prefer one.", "The formation energy is relative to α-Ga, fcc In and trigonal Se.", "Our list of phases has no other structure of this formula, so none was compared."], "structure": {"cell": {"a": 3.918, "c": 16.624}, "sites": [[{"In": 0.625, "Ga": 0.375}, "2g", 0, 0, 0.0798], [{"In": 0.625, "Ga": 0.375}, "2h", "1/3", "2/3", 0.4202], ["Se", "2g", 0, 0, 0.3465], ["Se", "2i", "2/3", "1/3", 0.1535]], "relaxed_in": "r²SCAN+rVV10", "starting_structure": "one between the relaxed InSe and GaSe, both begun in the structure of InSe, which is a calculated one from the Materials Project"}, "values": {"band_gap_eV": 1.35, "band_gap_with_spin_orbit_eV": 1.33, "gap_type": "direct", "valence_top_at": "Γ", "conduction_bottom_at": "Γ", "bowing_at_this_x_eV": 0.23, "end_members_gaps_in_this_structure_eV": {"InSe": 1.15, "GaSe": 1.84}, "mixing_energy_meV_per_atom": 12.4, "interaction_parameter_eV_per_shared_site": 0.105, "formation_energy_eV_per_atom": -0.65, "density_g_per_cm3": 5.32, "volume_Å3_per_atom": 27.62, "volume_above_vegards_law_percent": 0.4, "mean_nearest_neighbour_distances_Å": {"In–In": 2.76, "In–Ga": 2.62, "In–Se": 2.64, "Ga–Ga": 2.47, "Ga–Se": 2.47}}, "ground_state": {"method": "r²SCAN+rVV10", "program": "dft", "energy_above_hull_meV_per_atom": 12}, "notes_on_the_results": {"notes": ["The structure is the supercell's average, in InSe's symmetry, and the atoms lie up to 0.23 Å from its sites. A learned potential took the relaxation's first steps, and DFT finished it."]}, "run_times": {"this_property": ["r²SCAN+rVV10 single point, 6 runs (8 atoms): from 9 s (72 k-points, spin-polarised) to 19 s (96 k-points) on 4 vCPUs (AMD EPYC), summing to 84 s.", "r²SCAN+rVV10 relaxation, 7 runs (8 atoms): from 7 s (72 k-points, 2 steps) to 17 s (72 k-points, 7 steps) on 4 vCPUs (AMD EPYC), summing to 88 s.", "r²SCAN+rVV10 relaxation, 3 runs: from 6 s (8 atoms, 300 k-points, 5 steps) to 3.0 min (96 atoms, 2×2×2 k-mesh, 6 steps) on 16 vCPUs (AMD EPYC), summing to 3.2 min.", "r²SCAN+rVV10 single point with band energies, 2 runs: 8 s (8 atoms, 128 k-points, bands at 78 k-points) and 31 s (96 atoms, 1 k-point, bands at 1 k-point) on 16 vCPUs (AMD EPYC).", "r²SCAN+rVV10 single point with band energies, 5 runs (8 atoms): from 7 s (128 k-points, bands at 3 k-points) to 15 s (72 k-points, bands at 56 k-points) on 4 vCPUs (AMD EPYC), summing to 53 s.", "The learned potential PET-MAD, first guess at the structure, which DFT may not use (8 atoms): 18 s on 4 vCPUs (AMD EPYC).", "The learned potential PET-MAD, relaxations of the shaken end members, with the choice of their supercell (96 atoms): 35 s on 4 vCPUs (AMD EPYC).", "HSE06 single point with band energies, 4 runs (8 atoms, bands at 3 k-points): from 22 s (12 k-points) to 40 s (98 k-points) on 16 vCPUs (AMD EPYC), summing to 1.9 min.", "icet and the learned potential PET-MAD, search for a special quasirandom structure, and its relaxation to start DFT from (96 atoms): 47 s on 4 vCPUs (AMD EPYC).", "r²SCAN+rVV10+SOC single point with band energies, 2 runs (8 atoms, 12 k-points, bands at 3 k-points): 22 to 29 s each on 4 vCPUs (AMD EPYC).", "HSE06 single point with unfolded bands (96 atoms, 1 k-point, bands at 1 k-point): 27 min on 32 vCPUs (AMD EPYC).", "Together these used 16 vCPU-hours.", "Its runs, timed or not, include those on its pure end members."]}}